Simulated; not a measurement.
{"material": "PtTl2", "space_group": "I4/mcm (140)", "method": "Plane-wave PAW DFT in our DFT code, on a perfect, fully ordered crystal, which may really be disordered, or stable only at another pressure or temperature. The main method, r²SCAN, relaxed it at 0 K within its space group, and searched its primitive cell for a lower electronic or magnetic state. Its Fermi surface is in r²SCAN, PBEsol, LAK (the meta-GGA of Lebeda, Aschebrock and Kümmel), HSE06 and r²SCAN with spin–orbit coupling, all from that structure and any moments, with no further search. Spin–orbit coupling is left out unless it's named. The interpolated bands were cut into sheets at a row of energies, for a thermal mean at 295 K, and Chambers's formula was summed over the electrons' semiclassical orbits on them, without magnetic breakdown. Except in any section on phonons, the scattering isn't calculated. Every state is assumed to have either the same mean free path λ or the same relaxation time, whose size then cancels from the weak-field Hall coefficient.", "definitions": "The Hall tensor R is that of E = (R B) × J, and is negative for electrons. Its mean is a third of its trace. The Hall density is 1/|eR|, from that mean, and counts the carriers only for a single round pocket. ρλ is the resistivity times an equal path, and its mean is that of the mean conductivity. The Hall mobility is the size of the mean R over the mean resistivity, so in an anisotropic metal it mixes directions. It's left out where the anisotropy is extreme, or puts it above the mobility for every choice of axes. The ballistic conductance is per area of the named plane. x lies along a, y in the plane of a and b, and z at right angles to both.", "tests": "Our tests, as shares of a Hall tensor's largest component (or of 0.5e-10 m³/C, if that is more), for assumed scattering: in the main method, finer meshes and sheets moved about 4,000 metals' tensors at 0 K by a median 0.3%, about one in 100 by over 10%, and the worst by 56%. Our own sum over the triangles stands in for the orbits where the usual sheets failed, where ρλ differs over tenfold between directions, or where the tensors at 0 and 295 K lie very far apart. In PBEsol, VASP with BoltzTraP2 repeated 131 cells of up to 8 atoms within a median 2.5% for equal paths and 5% for equal times, though a tenth were over about 20% off, and the worst 73%. The finer settings moved the mean transverse magnetoresistance at 100 T nm by a median 0.3% of itself and up to 20%, where it's over 0.001%. HSE06's k-mesh is twice as coarse as the others', and neither it nor the phonons' meshes were tested.", "lab_check": "Our Hall coefficients missed their lab check, which was fixed beforehand for equal paths. In 15 nonmagnetic compounds at room temperature, two of them silicides and none an aluminide, the main method's differed from the measured ones by a median 59%, with one sign wrong, and 5 of 14 elements' signs were wrong too. For equal times the compounds' differed by 57%, with no sign wrong. With the phonons' own scattering they differed by 39%, with no sign wrong, in the 14 that gave a value. Most of the measurements are of films or were read off figures, and three doubtful ones were left out. Other studies of three of our worst misses, which we looked for only afterwards, differ from those used by up to tenfold and lie nearer to ours, so these figures may overstate our errors up to twofold.", "series": ["Crystals in I4/mcm with 4 Tl and 2 X in the primitive cell: Hall coefficients"], "doubts": ["Some of these results are doubtful; see the notes after them."], "with_the_phonons'_scattering": "Its phonons weren't calculated, so its stability is unchecked too.", "Hall_coefficient_at_295_K_for_assumed_scattering_1e-10_m3_C": {"r²SCAN": {"equal_mean_free_paths": {"field along a": -3.01, "field along c": -6.32, "mean": -4.11}, "equal_relaxation_times": {"field along a": 1.26, "field along c": -2.97, "mean": -0.15}}, "PBEsol": {"equal_mean_free_paths": {"field along a": -2.68, "field along c": -5.77, "mean": -3.71}, "equal_relaxation_times": {"field along a": 1.44, "field along c": -2.77, "mean": 0.034}}, "LAK": {"equal_mean_free_paths": {"field along a": -3.85, "field along c": -6.83, "mean": -4.84}, "equal_relaxation_times": {"field along a": 0.687, "field along c": -3.09, "mean": -0.573}}, "HSE06": {"equal_mean_free_paths": {"field along a": -2.65, "field along c": -4.89, "mean": -3.4}, "equal_relaxation_times": {"field along a": 1.45, "field along c": -1.74, "mean": 0.384}}, "r²SCAN with spin–orbit coupling": {"equal_mean_free_paths": {"field along a": -1.89, "field along c": -4.94, "mean": -2.91}, "equal_relaxation_times": {"field along a": 2.92, "field along c": -1.31, "mean": 1.51}}}, "its_mean_for_equal_paths": {"sign": "All 5 methods with a value have it negative, though they share that assumption.", "range_across_methods_1e-10_m3_C": 1.93, "as_percent_of_their_mean_size": 51.0, "equal_times_give_the_opposite_sign_in": ["HSE06", "r²SCAN with spin–orbit coupling"]}, "from_that_mean": {"r²SCAN": {"sign": "as of electrons", "Hall_density_1e22_per_cm3": 1.52, "Hall_density_per_atom": 0.343, "Hall_mobility_for_each_nm_of_path_cm2_V_s": 2.53}, "PBEsol": {"sign": "as of electrons", "Hall_density_1e22_per_cm3": 1.68, "Hall_density_per_atom": 0.38, "Hall_mobility_for_each_nm_of_path_cm2_V_s": 2.33}, "LAK": {"sign": "as of electrons", "Hall_density_1e22_per_cm3": 1.29, "Hall_density_per_atom": 0.291, "Hall_mobility_for_each_nm_of_path_cm2_V_s": 2.89}}, "by_band_in_r²SCAN_for_equal_paths": {"about": "The bands near the Fermi level, upwards in energy, but for those with next to no part. Two that a screw axis sticks together on a face of the zone count as one.", "bands": [{"percent_of_the_conductivity": 2.6, "part_of_the_mean_Hall_coefficient_1e-10_m3_C": 0.701}, {"percent_of_the_conductivity": 37.6, "part_of_the_mean_Hall_coefficient_1e-10_m3_C": 3.92}, {"percent_of_the_conductivity": 51.7, "part_of_the_mean_Hall_coefficient_1e-10_m3_C": -7.75}, {"percent_of_the_conductivity": 8.0, "part_of_the_mean_Hall_coefficient_1e-10_m3_C": -0.99}]}, "magnetoresistance": {"about": "The rise of the resistivity in a field, in % and to no finer than 0.001, for equal paths. It depends only on the field times the path. A mean is over fields and currents along x, y and z. These values have no lab check.", "transverse_mean": {"r²SCAN": {"100 T nm": 2.9, "1000 T nm": 76.0}, "PBEsol": {"100 T nm": 2.9, "1000 T nm": 74.0}, "LAK": {"100 T nm": 3.0, "1000 T nm": 80.0}, "HSE06": {"100 T nm": 3.0, "1000 T nm": 74.0}, "r²SCAN with spin–orbit coupling": {"100 T nm": 2.0, "1000 T nm": 65.0}}, "longitudinal_mean": {"r²SCAN": {"100 T nm": 1.6, "1000 T nm": 23.0}, "PBEsol": {"100 T nm": 1.6, "1000 T nm": 23.0}, "LAK": {"100 T nm": 1.6, "1000 T nm": 24.0}, "HSE06": {"100 T nm": 1.7, "1000 T nm": 24.0}, "r²SCAN with spin–orbit coupling": {"100 T nm": 0.92, "1000 T nm": 18.0}}, "in_r²SCAN_at_100_T_nm": {"field along x": {"current along x": 1.4, "current along y": 2.3, "current along z": 2.2}, "field along y": {"current along x": 2.3, "current along y": 1.4, "current along z": 2.2}, "field along z": {"current along x": 4.1, "current along y": 4.1, "current along z": 2.0}}}, "Fermi_surface": {"r²SCAN": {"rho_lambda_1e-16_ohm_m2": {"along a": 14.5, "along c": 21.4, "mean": 16.3}, "mean_speed_1e5_m_s": 8.31, "ballistic_conductance_1e15_S_m2": {"(001)": 0.406, "(100)": 0.503, "(110)": 0.478, "(101)": 0.427, "(111)": 0.451}}, "PBEsol": {"rho_lambda_1e-16_ohm_m2": {"along a": 14.2, "along c": 21.2, "mean": 16.0}, "mean_speed_1e5_m_s": 7.97, "ballistic_conductance_1e15_S_m2": {"(001)": 0.412, "(100)": 0.516, "(110)": 0.489, "(101)": 0.435, "(111)": 0.46}}, "LAK": {"rho_lambda_1e-16_ohm_m2": {"along a": 15.0, "along c": 21.7, "mean": 16.7}, "mean_speed_1e5_m_s": 8.22, "ballistic_conductance_1e15_S_m2": {"(001)": 0.396, "(100)": 0.488, "(110)": 0.466, "(101)": 0.418, "(111)": 0.439}}, "HSE06": {"rho_lambda_1e-16_ohm_m2": {"along a": 13.8, "along c": 20.8, "mean": 15.5}, "mean_speed_1e5_m_s": 9.76, "ballistic_conductance_1e15_S_m2": {"(001)": 0.425, "(100)": 0.531, "(110)": 0.502, "(101)": 0.443, "(111)": 0.472}}, "r²SCAN with spin–orbit coupling": {"rho_lambda_1e-16_ohm_m2": {"along a": 16.2, "along c": 23.2, "mean": 18.0}, "mean_speed_1e5_m_s": 7.52, "ballistic_conductance_1e15_S_m2": {"(001)": 0.361, "(100)": 0.453, "(110)": 0.427, "(101)": 0.389, "(111)": 0.411}}}, "at_0_K": {"Hall_coefficient_1e-10_m3_C": {"r²SCAN": {"equal_mean_free_paths": {"field along a": -3.66, "field along c": -7.12, "mean": -4.81}, "equal_relaxation_times": {"field along a": 1.05, "field along c": -3.29, "mean": -0.394}}}, "largest_change_of_a_component_with_finer_meshes_and_sheets_in_r²SCAN": {"equal_mean_free_paths": {"1e-10_m3_C": 0.011, "percent_of_the_largest_component": 0.2}, "equal_relaxation_times": {"1e-10_m3_C": 0.005, "percent_of_the_largest_component": 0.2}}}, "copper_calculated_likewise": {"Hall_coefficient_at_295_K_1e-10_m3_C": {"with_the_phonons'_scattering": {"r²SCAN": -0.399, "PBEsol": -0.389, "RPBE": -0.477}, "equal_mean_free_paths": {"r²SCAN": -0.357, "PBEsol": -0.358, "LAK": -0.35, "HSE06": -0.375}, "equal_relaxation_times": {"r²SCAN": -0.452, "PBEsol": -0.453, "LAK": -0.444, "HSE06": -0.472}}, "transverse_magnetoresistance_at_100_T_nm_percent": {"r²SCAN": 0.027, "PBEsol": 0.027, "LAK": 0.027, "HSE06": 0.028}}, "structure_in_r²SCAN": {"conventional_cell": {"lengths_A": [6.9363, 6.9363, 5.6379], "angles_deg": [90.0, 90.0, 90.0]}, "primitive_vectors_A": [[-3.4681, 3.4681, 2.8189], [3.4681, -3.4681, 2.8189], [3.4681, 3.4681, -2.8189]], "fractional_sites": [["Pt", 0.25, 0.25, 0.0], ["Pt", 0.75, 0.75, 0.0], ["Tl", 0.6604, 0.1604, 0.8207], ["Tl", 0.3396, 0.8396, 0.1793], ["Tl", 0.1604, 0.3396, 0.5], ["Tl", 0.8396, 0.6604, 0.5]]}, "notes_on_the_results": {"doubts": ["For a field along at least one axis, the Hall coefficient's sign depends on the scattering."]}, "run_times": ["r²SCAN relaxation of the crystal, with a search for lower electronic states, in our DFT code (6 atoms): 571 s on 32 vCPUs (Intel Xeon).", "r²SCAN Fermi sheets at 295 K, with their orbits in a magnetic field, in our DFT code (6 atoms): 364 s on 16 vCPUs (Intel Xeon).", "r²SCAN Fermi sheets at 0 K, with their orbits in a magnetic field, in our DFT code, 2 runs (6 atoms): 67 to 99 s each on 16 vCPUs (AMD EPYC, Intel Xeon).", "PBEsol Fermi sheets at 295 K, with their orbits in a magnetic field, in our DFT code (6 atoms): 220 s on 16 vCPUs (AMD EPYC).", "LAK Fermi sheets at 295 K, with their orbits in a magnetic field, in our DFT code (6 atoms): 191 s on 16 vCPUs (Intel Xeon).", "HSE06 Fermi sheets at 295 K, with their orbits in a magnetic field, in our DFT code (6 atoms): 269 s on 16 vCPUs (AMD EPYC).", "r²SCAN with spin–orbit coupling Fermi sheets at 295 K, with their orbits in a magnetic field, in our DFT code (6 atoms): 193 s on 16 vCPUs (AMD EPYC)."]}